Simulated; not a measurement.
{"formula": "NbIrCuIn", "space_group": "F-43m", "property": "effective masses", "method": {"name": "r²SCAN without spin–orbit coupling or phonons, as the bare bands' conductivity masses, averaged over each edge's carriers at 300 K", "program": "The DFT code and BoltzTraP2 26.3.1"}, "notes": ["The distance to the next band is the least at one k-point, among the states within 0.1 eV of the edge.", "Spin–orbit coupling splits a degenerate valence top, and in our tests on nine cubic crystals made the holes' density-of-states mass 1.8 times lighter.", "The remaining notes are on the crystal's structure and ground state.", "In an intermetallic compound, boride, carbide or silicide of a transition metal, the gap in r²SCAN can be too wide as well as too narrow."], "caution": "Some of these results are doubtful; see the notes after them.", "values": {"electron_mass_mₑ": 1.2, "electron_density_of_states_mass_mₑ": 2.6, "effective_density_of_conduction_states_at_300_K_per_cm3": 1e+20, "conduction_bottom_at": "X", "distance_to_the_next_conduction_band_eV": 0.07, "hole_mass_mₑ": 1.1, "hole_density_of_states_mass_mₑ": 4.7, "effective_density_of_valence_states_at_300_K_per_cm3": 2.5e+20, "valence_top_at": "L", "distance_to_the_next_valence_band_eV": 0.0}, "structure": {"cell": {"a": 6.345}, "sites": [["Nb", "4a", 0, 0, 0], ["Ir", "4c", 0.25, 0.25, 0.25], ["Cu", "4d", 0.75, 0.75, 0.75], ["In", "4b", 0.5, 0.5, 0.5]], "relaxed_in": "r²SCAN", "starting_structure": "a calculated one from the Open Quantum Materials Database"}, "ground_state": {"method": "r²SCAN", "program": "dft", "energy_above_hull_meV_per_atom": 56, "magnetic_order": "none"}, "notes_on_the_results": {"notes": ["Two bands meet at the valence top, to within 5 meV.", "The gap of these bands, 0.39 eV, is well under HSE06's with spin–orbit coupling, 0.73, so their edges may be other states than the real ones, or have other shapes."], "on_the_method": {"known_error": "These bands' gap is far from HSE06's, which our tests don't cover, and a light band's mass can then be off by a factor of two or more."}}, "run_times": {"this_property": ["r²SCAN single point with band energies, 6 runs (4 atoms, 7×7×7 k-mesh): from 8 s (bands at 35 k-points) to 19 s (bands at 320 k-points) on 4 vCPUs (Intel Xeon), summing to 89 s.", "BoltzTraP2, band interpolation and Boltzmann transport (4 atoms, 4 bands, 577 irreducible k-points): 29 s on 4 vCPUs (Intel Xeon).", "Together these used 7.9 vCPU-minutes."]}}